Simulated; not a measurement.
{"formula": "ScCo2", "space_group": "Fd-3m", "property": "Raman spectrum", "method": {"name": "harmonic modes at Γ, from force constants by displacements in r²SCAN", "program": "The DFT code, with our own scripts for the modes and their symmetries", "known_error": "In our tests on 8 metals, half of 23 measured Raman lines were met within 2.1%, but three were 13 to 15% off."}, "notes": ["The lines' areas aren't calculated.", "Scattering by magnons is left out.", "The k-points can move a metal's low modes far: in our tests a denser mesh raised one by half in one metal, and made a large imaginary one real in another.", "The remaining notes are on the crystal's structure and ground state.", "r²SCAN can give a metal moments that are too large, or that the real one lacks, and can choose the wrong order."], "caution": "Some of these results are doubtful; see the notes after them.", "structure": {"origin_choice": 2, "cell": {"a": 6.897}, "sites": [["Sc", "8a", 0.125, 0.125, 0.125], ["Co", "16d", 0.5, 0.5, 0.5]], "relaxed_in": "r²SCAN", "starting_structure": "a measured one from the Crystallography Open Database"}, "values": {"lines_allowed_by_symmetry": 1, "strongest_line_cm-1": 239, "strongest_line_percent_of_area": null, "strongest_line_efficiency_1e-9_per_cm_per_sr": null, "total_efficiency_1e-9_per_cm_per_sr": null, "lines": [{"frequency_cm-1": 239, "symmetry": "T2g", "kinetic_energy_and_motion": "Sc 100%"}], "optical_modes_by_where_symmetry_allows_them": {"Raman": "T2g", "infrared": "2T1u", "neither Raman nor infrared": "A2u + Eu + T2u"}}, "ground_state": {"method": "r²SCAN", "program": "dft", "energy_above_hull_meV_per_atom": 0, "magnetic_order": "ferromagnetic"}, "notes_on_the_results": {"notes": ["In r²SCAN the crystal has no gap, so any laser would be in resonance.", "A separate calculation of its harmonic spectrum, by frozen waves, found no imaginary mode at its own wavevectors."]}, "run_times": {"this_property": ["r²SCAN finite-difference Γ-point phonons with their ground state (6 atoms, 10×10×10 k-mesh, spin-polarised): 67 s on 16 vCPUs (AMD EPYC)."]}}